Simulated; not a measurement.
{"formula": "CoNiP6", "space_group": "C2/m", "property": "electric field gradients and quadrupole couplings", "method": {"name": "r²SCAN", "program": "our DFT code", "known_error": "In our tests on 74 crystals, 83 quadrupole couplings of various elements lay typically 10% from the measured ones, and within 25% four times in five, though small ones can be far off."}, "notes": ["The gradients are for atoms at rest. Vzz is the tensor's principal value of largest size. A coupling is the size of eQVzz/h, for the isotope's tabulated quadrupole moment Q (Stone, IAEA, INDC(NDS)-0833, 2021). A site's number counts its element's sites in the structure's order.", "The gradient at Ni is less sure than the known error says. In our repeats of gradients over 0.3 × 10²¹ V/m² that passed our other checks, our DFT code's and VASP's sizes differed by over a quarter at 17 of 48 sites of Ni and 12 of 44 of Ir, against 4% of all others.", "At Ni, P1, P2, P3 and P4, a coarser mesh of k-points may change the gradient by up to a quarter, or by 0.04 × 10²¹ V/m² where it is small.", "The remaining notes are on the crystal's structure and ground state.", "r²SCAN puts the magnetic metals Cr, Fe and Co too low in energy beside many of their compounds, so one that has been made can seem unstable, most of all where that element is among its competing phases."], "caution": "Some of these results are doubtful; see the notes after them.", "values": {"sites": {"Co": {"Vzz_1e21_V_per_m2": -2.67, "asymmetry": 0.16, "Vzz_axis": "at 58° to its shortest bond (to P)", "isotope": "59Co", "quadrupole_coupling_size_MHz": 27.1, "highest_NQR_line_MHz": 5.79}, "Ni": {"Vzz_1e21_V_per_m2": -2.33, "asymmetry": 0.18, "isotope": "61Ni", "quadrupole_coupling_size_MHz": 9.14, "highest_NQR_line_MHz": 4.6}, "P1": {"Vzz_1e21_V_per_m2": 3.65, "asymmetry": 0.75}, "P2": {"Vzz_1e21_V_per_m2": -5.73, "asymmetry": 0.89}, "P3": {"Vzz_1e21_V_per_m2": -4.68, "asymmetry": 0.96}, "P4": {"Vzz_1e21_V_per_m2": -4.61, "asymmetry": 0.97}}}, "structure": {"cell": {"a": 10.921, "b": 7.734, "c": 7.74, "beta": 134.79}, "sites": [["Co", "4e", 0.25, 0.25, 0], ["Ni", "4f", 0.25, 0.25, 0.5], ["P", "4i", 0.1455, 0, 0.2897], ["P", "4i", 0.1509, 0, 0.0062], ["P", "8j", 0.0042, 0.3561, 0.8562], ["P", "8j", 0.1441, 0.1481, 0.6481]], "relaxed_in": "r²SCAN", "starting_structure": "a calculated one from the Alexandria database"}, "ground_state": {"method": "r²SCAN", "program": "our DFT code", "energy_above_hull_meV_per_atom": 16, "magnetic_order": "none"}, "notes_on_the_results": {"notes": ["By Löwdin's projections, Co's d orbitals hold 7.95 electrons, and dxy + dx²−y² − (dxz + dyz)/2 − dz² is −0.12, with z along the axis of Vzz. These counts move charge from anions to cations, so they compare only between sites with like neighbours, and to about 0.03 electron. A positive imbalance makes Vzz more positive, but uneven p orbitals, which aren't counted, often outweigh it.", "Where the asymmetry is near 1, Vzz's sign and axis say little."]}, "run_times": {"this_property": ["Our DFT code, r²SCAN single point with electric field gradients, 2 runs (16 atoms): 17 s (448 k-points) and 22 s (840 k-points) on 16 vCPUs (AMD EPYC).", "Our DFT code, r²SCAN single point (16 atoms, 448 k-points): 21 s on 16 vCPUs (AMD EPYC).", "Together these used 16 vCPU-minutes."]}}